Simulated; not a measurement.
{"formula": "Er3CoSi3", "space_group": "C2/m", "property": "surface energy and work function", "of": {"face": "(0 0 1)", "terminations": ["Er, with Si at 0.17 Å beneath it as cut", "ErSi, with ErSi at 1.95 Å beneath it as cut"]}, "method": {"name": "r²SCAN on a slab", "program": "our DFT code", "known_error": "In our r²SCAN tests on four faces of Fe and Ni, work functions were 0.25 to 1.0 eV too low, and Fe's mean surface energy matched measurement; other magnets' are untested."}, "notes": ["The slab was started in the crystal's magnetic order, and no other was tried at the face.", "The surface stress is rough: in our test on one face of a metal, it went from 0.8 to 1.9 N/m with the mesh and the thickness.", "The moments are sizes, for each element's outermost atoms, however deep those lie. Each is within a sphere whose radius is about 0.4 of its atom's shortest bond, so a change in that bond at the face changes the value by that alone.", "The cut breaks 18.8 Er–Si (2.88 to 3.00 Å), 14.1 Er–Er (3.42 to 3.57 Å) and 4.7 Si–Si (2.49 Å) bonds per nm², for the two new faces together.", "The slab's two sides differ, so its energy and stress are their means, and any pair of numbers is in the order of the terminations.", "The slab is bare and stoichiometric. A learned potential (PET-OMat) chose its cut and starting positions, from which r²SCAN relaxed it, with its middle held. A reconstruction may have been missed, and no other thickness was tried.", "The remaining notes are on the crystal's structure and ground state.", "Er is calculated as trivalent, with its 4f electrons held in the core, so their moment and levels are left out. Its PAW file is pslibrary's, regenerated with an added f projector that was set by agreement with VASP.", "r²SCAN puts the magnetic metals Cr, Fe and Co too low in energy beside many of their compounds, so one that has been made can seem unstable, most of all where that element is among its competing phases.", "r²SCAN can give a metal moments that are too large, or that the real one lacks, and can choose the wrong order."], "structure": {"cell": {"a": 10.292, "b": 4.143, "c": 13.332, "beta": 110.88}, "sites": [["Er", "4i", 0.0277, 0, 0.3809], ["Er", "4i", 0.1008, 0, 0.9201], ["Er", "4i", 0.2481, 0, 0.2274], ["Co", "4i", 0.2519, 0, 0.5867], ["Si", "4i", 0.3591, 0, 0.4557], ["Si", "4i", 0.3858, 0, 0.9236], ["Si", "4i", 0.4463, 0, 0.759]], "relaxed_in": "r²SCAN", "starting_structure": "a calculated one from the Materials Project", "slab": {"atoms": 28, "thickness_A": 12.5, "surface_cell": {"a": 4.14, "b": 10.29, "gamma": 90.0}}}, "values": {"mean_surface_energy_J_per_m2": 1.34, "work_function_eV": [3.12, 3.08], "mean_tensile_surface_stress_averaged_over_directions_N_per_m": 2.1, "outer_atoms_move_out_from_slab_middle_A": [{"Er": 0.01}, {"Si": 0.04, "Er": 0.02}], "moment_within_spheres_of_topmost_atoms_μB": [{"Co": 1.04}, {"Co": 0.94}], "their_moment_within_spheres_in_the_crystal_μB": [{"Co": 0.99}, {"Co": 0.99}]}, "ground_state": {"method": "r²SCAN", "program": "our DFT code", "energy_above_hull_meV_per_atom": 2, "magnetic_order_without_4f_moments": "antiferromagnetic"}, "notes_on_the_results": {"notes": ["Another cut of this face gives 1.37 J/m², as the mean of its two sides."]}, "run_times": {"this_property": ["The learned potential PET-OMat, first guess at the structure, which DFT may not use (28 atoms): 15 s on 4 vCPUs (Intel Xeon).", "The learned potential PET-OMat, screening and relaxations of candidate slabs, 4 runs: from 38 s (at most 96 atoms, 1 face) to 2.9 min (at most 96 atoms, 13 faces) on 16 vCPUs, summing to 7.0 min.", "Our DFT code, r²SCAN relaxation in a fixed cell, 5 runs (spin-polarised, cell with vacuum): from 2.1 min (28 atoms, 36 k-points, 5 steps) to 15 min (84 atoms, 12 k-points, 6 steps) on 16 vCPUs (Intel Xeon), summing to 27 min.", "Our DFT code, r²SCAN single point, 7 runs (spin-polarised): from 3.1 min (56 atoms, 42 k-points, cell with vacuum) to 43 min (84 atoms, 30 k-points, cell with vacuum) on 16 vCPUs (Intel Xeon), summing to 68 min.", "Together these used 27 vCPU-hours.", "These runs were for 4 cuts of its faces together."]}}